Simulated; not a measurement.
{"formula": "Zr3CoIr2Al3", "space_group": "P-62m", "property": "magnetocrystalline anisotropy and orbital moments", "method": {"name": "r²SCAN with spin–orbit coupling, in the projected form, by second variation, summed by tetrahedra", "program": "dft", "known_error": "On 20 ferromagnetic metals in our tests, given their measured structures and orders, it had the measured easy direction for 16 and the anisotropy constant within a factor of two for 10, but another order can reverse its sign. r²SCAN has no unique form for spins that can tilt. On 60 random magnets with small cells, in the DFT code but with smearing, older PAW data and coarser k-meshes, the spin–orbit part in its multicollinear form, which we trust less, differed from the projected form's by a median of 21%, and had the other sign for 6. In the projected form, second variation came within 10% of self-consistent runs for 56 of the 58 of those that had both."}, "notes": ["With so heavy an element, second variation can be a third off a self-consistent result.", "The anisotropy is for 0 K, and includes the dipolar energy. We haven't tested the orbital moments against measurements.", "The remaining notes are on the crystal's structure and ground state.", "r²SCAN puts the magnetic metals Cr, Fe and Co too low in energy beside many of their compounds, so one that has been made can seem unstable, most of all where that element is among its competing phases.", "r²SCAN can give a metal moments that are too large, or that the real one lacks, and can choose the wrong order."], "structure": {"cell": {"a": 7.078, "c": 3.477}, "sites": [["Zr", "3f", 0.403, 0, 0], ["Co", "1a", 0, 0, 0], ["Ir", "2d", "1/3", "2/3", 0.5], ["Al", "3g", 0.7545, 0, 0.5]], "relaxed_in": "r²SCAN", "starting_structure": "a calculated one from the Open Quantum Materials Database"}, "values": {"anisotropy_constant_MJ_per_m3": 0.029, "anisotropy_energy_meV_per_magnetic_atom": 0.027, "easy_axis": "[210]", "hard_axis": "b", "direction_is_clear_of_the_k_point_error": true, "orbital_moments_μB": {"spins along [210]": {"Co": 0.046}, "spins along c": {"Co": 0.036}}}, "ground_state": {"method": "r²SCAN", "program": "dft", "energy_above_hull_meV_per_atom": 55, "magnetic_order": "antiferromagnetic"}, "notes_on_the_results": {"notes": ["In the calculated order, spins are opposed in all of the Co–Co pairs at 3.48 Å. The real crystal's pattern can be another.", "Spin–orbit coupling is added to the collinear state by second variation. In r²SCAN the spin moments within atomic spheres are Zr ±0.04, Co ±0.60 μB.", "The easiest direction is [210]. Spins along c cost 0.0269 meV per magnetic atom more, and along b, the hardest, 0.0549. The barrier between the first two is K = 0.0286 MJ/m³, to within about 0.0096 from the k-points and how they are summed. The order has less symmetry than the crystal, and this is for the domain whose spins are reversed by the shortest step along [110] and kept by that along b.", "In meV per magnetic atom, the energy along c less that along [210] is made of +0.045 from spin–orbit coupling in second variation with smearing, −0.018 from removing the smearing and +0.000 from the dipolar fields between the atoms (without a sample's shape). Half the change in each element's spin–orbit energy is Zr +0.011, Co +0.018, Ir +0.013, Al +0.002. That splits what two elements cause together equally between them, and would add up to the first part if second order were exact.", "Orbital moments are means over a site's atoms, projected on orthogonalised (Löwdin) atomic orbitals, in second variation, and positive where parallel to the atom's spin.", "The dipolar part is summed over the spin density of the run without spin–orbit coupling. It leaves out each atom's field on itself, taking an atom to be all the points that lie nearest to it. With touching spheres as the atoms, it would be +0.0003 meV per magnetic atom, in place of +0.0005.", "In its projected form, r²SCAN sees the spin density only along the direction that is being tested, so a tilt of the spins away from that direction has no exchange field.", "The finest k-mesh has 1,024 points. The directions' energies are summed on it by tetrahedra, which have no smearing but converge more slowly with the k-mesh. The density, the spin and orbital moments and the elements' shares have a Gaussian smearing of 0.1 eV. The PAW data and the cutoff, of 627 eV, are the defaults of the DFT code."]}, "run_times": {"this_property": ["r²SCAN single point (18 atoms, 128 k-points, spin-polarised): 53 s on 8 vCPUs (Intel Xeon).", "NumPy and SciPy, dipolar sum over the spin density: 12 s on 8 vCPUs (Intel Xeon).", "r²SCAN single point with force-theorem magnetic anisotropy, continued from the converged state, 2 runs (18 atoms, 128 k-points, spin-polarised): 2.0 min and 7.7 min (1,024-point k-mesh for the non-self-consistent bands) on 8 vCPUs (Intel Xeon).", "Together these used 87 vCPU-minutes."]}}